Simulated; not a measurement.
{"formula": "Ca6Zn5Si", "space_group": "Cmmm", "property": "plasma frequency and Fermi velocity", "method": {"name": "r²SCAN", "program": "The DFT code and BoltzTraP2 26.3.1", "known_error": "In our tests on 28 metals, its plasma frequencies missed the measured ones by 13% in the median and were mostly too high, most of all in the magnets Fe and FeSn, at 1.7 and 2.6 times the measured."}, "notes": ["BoltzTraP2 interpolated the bands from 2169 irreducible k-points. The sums over the Fermi surface are at 300 K, without spin–orbit coupling. The plasma frequency is Drude's, unscreened. All electrons are taken to have one mean free path λ, which isn't calculated. Correlations that make electrons heavier are left out."], "values": {"plasma_frequency_eV": 4.13, "rms_fermi_velocity_1e5_m_per_s": 5.88, "resistivity_times_mean_free_path_1e-16_ohm_m2": 18.3, "lowest_plasma_frequency_eV": 3.69, "highest_plasma_frequency_eV": 4.38, "resistivity_times_mean_free_path_along_best_axis_1e-16_ohm_m2": 16.3, "resistivity_times_mean_free_path_along_worst_axis_1e-16_ohm_m2": 21.5}, "structure": {"cell": {"a": 5.133, "b": 15.469, "c": 7.273}, "sites": [["Ca", "4k", 0, 0, 0.2548], ["Ca", "8n", 0, 0.3359, 0.2503], ["Zn", "2b", 0.5, 0, 0], ["Zn", "4i", 0, 0.168, 0], ["Zn", "4j", 0, 0.1732, 0.5], ["Si", "2c", 0.5, 0, 0.5]], "relaxed_in": "r²SCAN", "starting_structure": "a calculated one from the Alexandria database"}, "ground_state": {"method": "r²SCAN", "program": "dft", "energy_above_hull_meV_per_atom": 67, "magnetic_order": "none"}, "notes_on_the_results": {"notes": ["The plasma frequency is 4.38 eV along a, 4.29 along b and 3.69 along c, with a root mean square of 4.13. On their own k-mesh, these sums have 0.46 states per eV and atom at the Fermi level.", "The resistivity times λ is 16.3 × 10⁻¹⁶ Ω m² along a, 17.8 along b and 21.5 along c, with a harmonic mean of 18.3."]}, "run_times": {"this_property": ["r²SCAN single point with band energies, 9 runs (12 atoms, 160 k-points): from 12 s (bands at 60 k-points) to 69 s (bands at 2,169 k-points) on 16 vCPUs (AMD EPYC), summing to 4.3 min.", "BoltzTraP2, band interpolation and Boltzmann transport, 5 runs (12 atoms): from 4 s (7 bands, 60 irreducible k-points) to 29 s (8 bands, 2,169 irreducible k-points) on 4 vCPUs (AMD EPYC), summing to 49 s.", "Together these used 73 vCPU-minutes."]}}